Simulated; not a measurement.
{"formula": "PtTe4Cl", "space_group": "C2/m", "property": "electric field gradients and quadrupole couplings", "method": {"name": "r²SCAN+rVV10", "program": "dft", "known_error": "In our tests on 74 crystals, 83 quadrupole couplings of various elements lay typically 10% from the measured ones, and within 25% four times in five, though small ones can be far off."}, "notes": ["The gradients are for atoms at rest. Vzz is the tensor's principal value of largest size. A coupling is the size of eQVzz/h, for the isotope's tabulated quadrupole moment Q (Stone, IAEA, INDC(NDS)-0833, 2021). A site's number counts its element's sites in the structure's order.", "Spin–orbit coupling is left out, which can move the gradients at and beside Pt and Te. In our tests it moved some heavy elements' by next to nothing, and Bi's in Bi₂Se₃ by over half.", "The remaining notes are on the crystal's structure and ground state.", "The ground state's two gaps alone don't show whether spin–orbit coupling has inverted the bands.", "Without spin–orbit coupling, a narrow gap in r²SCAN+rVV10 of a compound of Sb, Te, Hg or Tl can be too wide as well as too narrow.", "With spin–orbit coupling a gap in r²SCAN+rVV10 is usually too narrow, unless the bands are inverted, so it needn't be nearer the real one than the gap without."], "caution": "Some of these results are doubtful; see the notes after them.", "values": {"sites": {"Pt": {"Vzz_1e21_V_per_m2": null}, "Te1": {"Vzz_1e21_V_per_m2": 34.5, "asymmetry": 0.11}, "Te2": {"Vzz_1e21_V_per_m2": -23.9, "asymmetry": 0.38}, "Te3": {"Vzz_1e21_V_per_m2": 58.0, "asymmetry": 0.07}, "Cl": {"Vzz_1e21_V_per_m2": -8.7, "asymmetry": 0.84, "Vzz_axis": "at 90° to its shortest bond (to Te)", "isotope": "35Cl", "quadrupole_coupling_size_MHz": 17.2, "highest_NQR_line_MHz": 9.54}}}, "structure": {"cell": {"a": 16.785, "b": 8.328, "c": 4.95, "beta": 91.18}, "sites": [["Pt", "4i", 0.0698, 0, 0.3278], ["Te", "4g", 0, 0.2123, 0], ["Te", "4i", 0.203, 0, 0.0083], ["Te", "8j", 0.1427, 0.2282, 0.6359], ["Cl", "4i", 0.4078, 0, 0.6992]], "relaxed_in": "r²SCAN+rVV10", "starting_structure": "a calculated one from the Alexandria database"}, "ground_state": {"method": "r²SCAN+rVV10", "program": "dft", "energy_above_hull_meV_per_atom": 74, "magnetic_order": "none"}, "notes_on_the_results": {"notes": ["In 10²¹ V/m², Vzz comes out as −2.55 (asymmetry 0.25) at Pt. That isn't given as a value, since it's what is left of large parts that cancel, on which our codes have disagreed.", "By Löwdin's projections, Cl's p orbital along the axis of Vzz holds 1.95 electrons, and the two across it 1.78 each on average. These counts move charge from anions to cations, so they compare only between sites with like neighbours, and to about 0.03 electron. In our tests an imbalance of under 0.2 electron followed the gradient poorly.", "Where the asymmetry is near 1, Vzz's sign and axis say little."]}, "run_times": {"this_property": ["r²SCAN+rVV10 single point with electric field gradients (12 atoms, 120 k-points): 12 s on 16 vCPUs (Intel Xeon).", "r²SCAN+rVV10 single point (12 atoms, 120 k-points): 20 s on 16 vCPUs (Intel Xeon).", "Together these used 8.5 vCPU-minutes."]}}